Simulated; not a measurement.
{"formula": "Mo4FeB3", "space_group": "I4/mcm", "property": "electric field gradients and quadrupole couplings", "method": {"name": "r²SCAN", "program": "dft", "known_error": "In our tests on 74 crystals, none a known magnet or with a U, 83 quadrupole couplings lay typically 10% from the measured ones, but small ones can be far off, and in four salts with nearly degenerate d orbitals Fe's Mössbauer splittings were mostly 1.6 to 3 times too large."}, "notes": ["The gradients are for atoms at rest. Vzz is the tensor's principal value of largest size. A coupling is the size of eQVzz/h, for the isotope's tabulated quadrupole moment Q (Stone, IAEA, INDC(NDS)-0833, 2021). A site's number counts its element's sites in the structure's order.", "The remaining notes are on the crystal's structure and ground state.", "r²SCAN puts the magnetic metals Cr, Fe and Co too low in energy beside many of their compounds, so one that has been made can seem unstable, most of all where that element is among its competing phases.", "A non-collinear magnetic order, of which none was calculated, may be lower.", "r²SCAN can give a metal moments that are too large, or that the real one lacks, and can choose the wrong order."], "caution": "Some of these results are doubtful; see the notes after them.", "values": {"sites": {"Mo": {"Vzz_1e21_V_per_m2": -5.14, "asymmetry": 0.01, "isotope": "95Mo", "quadrupole_coupling_size_MHz": 2.73, "highest_NQR_line_MHz": 0.82}, "Fe": {"Vzz_1e21_V_per_m2": 2.76, "asymmetry": 0.06}, "B1": {"Vzz_1e21_V_per_m2": 0.54, "asymmetry": 0.06, "Vzz_axis": "along c", "isotope": "11B", "quadrupole_coupling_size_MHz": 0.53, "highest_NQR_line_MHz": 0.265}, "B2": {"Vzz_1e21_V_per_m2": -0.37, "asymmetry": 0.66, "Vzz_axis": "along c", "isotope": "11B", "quadrupole_coupling_size_MHz": 0.366, "highest_NQR_line_MHz": 0.196}}}, "structure": {"cell": {"a": 5.698, "c": 10.97}, "sites": [["Mo", "16l", 0.1736, 0.6736, 0.144], ["Fe", "4c", 0, 0, 0], ["B", "4a", 0, 0, 0.25], ["B", "8h", 0.3829, 0.8829, 0]], "relaxed_in": "r²SCAN", "starting_structure": "a calculated one, made by putting other elements into a structure from the Materials Project or the Crystallography Open Database and relaxing it with the learned potential PET-OMat"}, "ground_state": {"method": "r²SCAN", "program": "dft", "energy_above_hull_meV_per_atom": 24, "magnetic_order": "antiferromagnetic"}, "notes_on_the_results": {"notes": ["By Löwdin's projections, B1's p orbital along the axis of Vzz holds 0.87 electrons, and the two across it 0.91 each on average; B2's p orbital along the axis of Vzz holds 0.94 electrons, and the two across it 0.88 each on average. These counts move charge from anions to cations, so they compare only between sites with like neighbours, and to about 0.03 electron. In our tests an imbalance of under 0.2 electron followed the gradient poorly.", "At Mo and Fe, a coarser mesh of k-points may change the gradient by up to a quarter, or by 0.04 × 10²¹ V/m² where it is small.", "The gradients are those of the magnetic state, whose order, uneven filling of the orbitals or slight distortion can give a site a gradient or an asymmetry that the structure's symmetry forbids. Where it makes a site's atoms differ, the largest is given. Vzz runs from −5.14 to −4.89 at Mo. An NQR line leaves out the hyperfine field of that order, which would split it."]}, "run_times": {"this_property": ["r²SCAN single point with electric field gradients, 2 runs (32 atoms, spin-polarised): 21 s (144 k-points) and 52 s (300 k-points) on 16 vCPUs (AMD EPYC).", "r²SCAN single point (32 atoms, 288 k-points, spin-polarised): 78 s on 16 vCPUs (AMD EPYC).", "Together these used 40 vCPU-minutes."]}}